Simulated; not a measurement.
{"formula": "La2NiIr4As3", "space_group": "P-4m2", "property": "magnetic ground state among collinear orders", "method": {"name": "r²SCAN", "program": "dft", "known_error": "On metals of V to Ni other than oxides and halides in our tests, it told rightly whether a magnet has a net moment or is an antiferromagnet in 82 of 96, made strong magnets' net moments 14% too large on average, and gave moments to 13 of 22 that have no magnetic order. Its competing phases and elements may have used any of our builds. Put on one zero, their energies agreed within 0.13 meV per atom in nine of ten, but about one magnetic run in fifty ended in another state."}, "notes": ["The moments are spins alone, and a site's is that within a sphere whose radius is about 0.4 of its atom's shortest bond.", "A label such as Ir3 counts that element's sites, in the structure's order.", "The values with spin–orbit coupling rest on a further run, with no atom moved and the spins started along c. All the others leave it out.", "Plain r²SCAN's moments in the antiferromagnetic metals that we tested were about right where the measured ones are large, but 1 to 2 μB too high where those are about 2 μB or less. Plain r²SCAN also gives moments, small or large, to many metals that have no magnetic order."], "caution": "Some of these results are doubtful; see the notes after them.", "values": {"magnetic_order": "antiferromagnetic", "kind_of_order_is_decided_in_this_method": false, "net_moment_μB_per_formula_unit": 0.0, "site_moments_μB": {"Ni": [0.57, -0.57], "Ir3": [0.1, -0.1]}, "with_spin_orbit": {"sizes_of_spin_moments_μB": {"Ni": 0.53}}, "without_it_on_the_same_k_points": {"sizes_of_spin_moments_μB": {"Ni": 0.59}}, "list_of_orders": [{"order": "the ground state's order (spins opposed in none of the Ni–Ni pairs at 4.23 Å and half at 10.15 Å)", "energy_meV_per_magnetic_atom": -0.9}, {"order": "spins opposed in none of the Ni–Ni pairs at 4.23 Å and all at 10.15 Å", "energy_meV_per_magnetic_atom": -0.2}, {"order": "parallel spins", "energy_meV_per_magnetic_atom": 0}, {"order": "spins opposed in 1/4 of the Ni–Ni pairs at 4.23 Å and none at 10.15 Å (0.4 μB on Ni)", "energy_meV_per_magnetic_atom": 12.0}]}, "structure": {"cell": {"a": 4.231, "c": 10.148}, "sites": [["La", "2g", 0, 0.5, 0.2404], ["Ni", "1a", 0, 0, 0], ["Ir", "1c", 0.5, 0.5, 0.5], ["Ir", "1d", 0, 0, 0.5], ["Ir", "2g", 0, 0.5, 0.8763], ["As", "1b", 0.5, 0.5, 0], ["As", "2g", 0, 0.5, 0.6385]], "relaxed_in": "r²SCAN", "starting_structure": "a calculated one from the Alexandria database"}, "ground_state": {"method": "r²SCAN", "program": "dft", "energy_above_hull_meV_per_atom": 26}, "notes_on_the_results": {"notes": ["By their coarse meshes of k-points, the list's energies can be several meV off.", "The magnetic order is undecided, since the lowest states are too close to rank with confidence. One of them has a net moment of 0.6 μB per formula unit, and the values are for another. Spins are parallel out to 9.46 Å, and opposed in half of the Ni–Ni pairs at 10.15 Å and in half at 10.99 Å. The spins form (001) layers 10.1 Å apart, two up and two down.", "This is the lowest state found from nine collinear starts. The list's distances and energies, per Ni, are from rougher runs with fewer k-points, on the structure relaxed from parallel spins. With the full k-points, and relaxed only where that promised a gain, this state lies 0.4 meV per Ni below parallel spins. Relaxing this order promised next to no gain, so its structure is the one to which the parallel start relaxed. The list leaves out further states, from +16.7 up."]}}